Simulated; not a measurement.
{"formula": "Tl3PS4", "space_group": "Pnma", "property": "an insulator's quasiparticle gap, as photoemission measures it", "method": {"name": "G₀W₀, starting from the crystal as relaxed in r²SCAN+rVV10", "program": "dft", "settings": {"start": "PBE"}, "as_run": ["G₀W₀ from PBE, by the DFT code, on the structure that r²SCAN+rVV10 relaxed in the DFT code, with the screening's full dependence on frequency and without spin–orbit coupling or phonons."], "by_quantity": ["band gap, least direct gap: G₀W₀ from PBE"], "in_general": "One step of many-body perturbation theory corrects a starting functional's band edges for screened exchange and correlation. Excitons, phonons and spin–orbit coupling, which usually lower absorption edges, are left out. Started from r²SCAN it averaged 0.1 eV above 24 simple solids' measured gaps, and started from HSE06 0.3, scattering by 0.2. From r²SCAN, shallow filled d levels left gaps too narrow, by 1.4 eV in CuCl and 0.5 in ZnO, probably partly because our basis is incomplete. The DFT code calculates the quasiparticle levels. Our own scripts extrapolate them in plane waves and k-points, interpolate the corrections onto the crystal's denser bands, and for heavy atoms may estimate spin–orbit coupling from its effect in r²SCAN.", "caveats": ["One step of GW depends on its start. From PBE it usually leaves gaps too narrow, most with shallow filled d levels, or where it more than doubles PBE's gap."]}, "notes": ["G₀W₀ from PBE, by the DFT code, on the structure that r²SCAN+rVV10 relaxed in the DFT code, with the screening's full dependence on frequency and without spin–orbit coupling or phonons."], "caution": "Some of these results are doubtful; see the notes after them.", "structure": {"cell": {"a": 8.758, "b": 10.754, "c": 8.992}, "sites": [["Tl", "4c", 0.1172, 0.25, 0.1114], ["Tl", "8d", 0.0571, 0.5474, 0.3029], ["P", "4c", 0.2222, 0.25, 0.5284], ["S", "4c", 0.0068, 0.25, 0.4396], ["S", "4c", 0.2003, 0.25, 0.7576], ["S", "8d", 0.161, 0.5939, 0.9659]], "relaxed_in": "r²SCAN+rVV10", "starting_structure": "a measured one from the Crystallography Open Database"}, "values": {"band_gap_by_G₀W₀_from_PBE_in_eV": 2.92, "least_direct_gap_by_G₀W₀_from_PBE_in_eV": 2.92, "excess_of_the_least_direct_gap_over_the_band_gap_by_G₀W₀_from_PBE_in_eV": 0}, "notes_on_the_results": {"notes": ["Band gap by G₀W₀: 2.92 eV, direct, at a point near k = (0, 0, 0.17). Other k-points, in another valley or along a flat band, lie so near an edge in energy that whether the gap is direct is too close to tell. Taken at face value, the valence band is 0.11 eV lower at a point near k = (0, 0.17, 0.5) than at a point near k = (0, 0, 0.17), and the conduction band is 0.04 eV higher at the zone-boundary point k = (0.5, 0, 0) than at a point near k = (0, 0, 0.17). Here k is in the reciprocal axes of the conventional cell.", "In PBE, G₀W₀'s two edge states lie 1.95 eV apart. With bare exact exchange in place of PBE's exchange and correlation they would lie 7.6 eV apart, so screening takes back 4.6 eV. The quasiparticles' weights Z are 0.76 at the top and 0.79 at the bottom.", "Convergence: 8 k-points, with the screening and the empty bands cut off at 100 eV, give an unconverged 2.73 eV. Extrapolating the mesh, from 4 and 8 points, changes that by −0.01 eV. Extrapolating the basis, by runs with harder PAW files and cutoffs of up to 260 eV on a coarser mesh, and by a remainder that is fitted to higher cutoffs in small cells, changes it by +0.19 eV. An edge lies between the mesh's points, where the correction is interpolated. The numerical error is about ±0.06 eV, mostly from the basis.", "Spin–orbit coupling narrows r²SCAN's gap by 0.17 eV."], "on_the_method": {"caveats": ["An edge lies between the mesh's points, where the correction is interpolated. The numerical error is about ±0.06 eV, mostly from the basis."], "uncertainty_of_the_calculation": {"band gap": "0.06 eV"}}}, "run_times": {"this_calculation": ["G₀W₀@PBE quasiparticle energies with their ground state, 2 runs (32 atoms): 2.6 min (1 k-point, 2,253 bands, 105 eV screening cutoff) and 24 min (4 k-points, 2,059 bands, 100 eV screening cutoff) on 16 vCPUs.", "G₀W₀@PBE quasiparticle energies with their ground state, 3 runs (32 atoms): from 8.2 min (1 k-point, 4,260 bands, 165 eV screening cutoff) to 46 min (1 k-point, 8,247 bands, 260 eV screening cutoff) on 60 vCPUs, summing to 70 min.", "G₀W₀@PBE quasiparticle energies with their ground state (32 atoms, 1 k-point, 2,059 bands, 100 eV screening cutoff): 4.5 min on 4 vCPUs (AMD EPYC).", "r²SCAN single point (32 atoms, 3×3×3 k-mesh): 20 s on 4 vCPUs (AMD EPYC).", "r²SCAN single point (32 atoms, 54 k-points): 8 s on 16 vCPUs (AMD EPYC).", "r²SCAN single point with band energies, 3 runs (32 atoms, 3×3×3 k-mesh): from 11 s (bands at 17 k-points) to 36 s (bands at 48 k-points) on 16 vCPUs, summing to 64 s.", "r²SCAN+SOC single point with band energies (32 atoms, 3×3×3 k-mesh, with a search for the band edges over many further k-points): 51 s on 16 vCPUs (AMD EPYC).", "Together these used 78 vCPU-hours."]}}